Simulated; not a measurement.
{"formula": "CaAgSb", "space_group": "P6_3/mmc", "property": "electric field gradients and quadrupole couplings", "method": {"name": "r²SCAN+rVV10", "program": "dft", "known_error": "In our tests on 74 crystals, 83 quadrupole couplings of various elements lay typically 10% from the measured ones, and within 25% four times in five, though small ones can be far off."}, "notes": ["The gradients are for atoms at rest. Vzz is the tensor's principal value of largest size. A coupling is the size of eQVzz/h, for the isotope's tabulated quadrupole moment Q (Stone, IAEA, INDC(NDS)-0833, 2021).", "Spin–orbit coupling is left out, which can move the gradients at and beside Sb. In our tests it moved some heavy elements' by next to nothing, and Bi's in Bi₂Se₃ by over half."], "caution": "Some of these results are doubtful; see the notes after them.", "structure": {"cell": {"a": 4.695, "c": 7.935}, "sites": [["Ca", "2a", 0, 0, 0], ["Ag", "2c", "1/3", "2/3", 0.25], ["Sb", "2d", "1/3", "2/3", 0.75]], "relaxed_in": "r²SCAN+rVV10", "starting_structure": "a calculated one from the Open Quantum Materials Database"}, "values": {"sites": {"Ca": {"Vzz_1e21_V_per_m2": 0.23, "asymmetry": 0.0, "isotope": "43Ca", "quadrupole_coupling_size_MHz": 0.231, "highest_NQR_line_MHz": 0.05}, "Ag": {"Vzz_1e21_V_per_m2": 13.6, "asymmetry": 0.0}, "Sb": {"Vzz_1e21_V_per_m2": -12.4, "asymmetry": 0.0, "Vzz_axis": "along c", "isotope": "121Sb", "quadrupole_coupling_size_MHz": 163, "highest_NQR_line_MHz": 49.0}}}, "ground_state": {"method": "r²SCAN+rVV10", "program": "dft", "energy_above_hull_meV_per_atom": 26, "magnetic_order": "none"}, "notes_on_the_results": {"notes": ["By Löwdin's projections, Sb's p orbital along the axis of Vzz holds 1.52 electrons, and the two across it 1.37 each on average. These counts move charge from anions to cations, so they compare only between sites with like neighbours, and to about 0.03 electron. In our tests an imbalance of under 0.2 electron followed the gradient poorly.", "At Ca and Ag, a coarser mesh of k-points may change the gradient by up to a quarter, or by 0.04 × 10²¹ V/m² where it is small.", "The remaining notes are on the crystal's structure and ground state.", "The crystal lies 26 meV per atom above another structure of this formula, one built by analogy with a form of CaAgAs, in space group P-62m.", "Another structure of this formula, a measured one (COD 1509165) in space group Pnma, lies 18 meV per atom below the crystal.", "The ground state's bands, in r²SCAN+rVV10, touch or overlap only slightly, and that functional can close a real gap."]}, "run_times": {"this_property": ["r²SCAN+rVV10 single point with electric field gradients (6 atoms, 3,300 k-points): 12 s on 16 vCPUs (Intel Xeon).", "r²SCAN+rVV10 single point with electric field gradients (6 atoms, 1,568 k-points): 34 s on 4 vCPUs (Intel Xeon).", "r²SCAN+rVV10 single point (6 atoms, 847 k-points): 17 s on 4 vCPUs (Intel Xeon).", "Together these used 6.6 vCPU-minutes."]}}